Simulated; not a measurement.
{"formula": "BaAu4", "space_group": "C2/m", "property": "electric field gradients and quadrupole couplings", "method": {"name": "r²SCAN", "program": "dft", "known_error": "These runs use's own PAW data, which differ from the ground state's."}, "notes": ["The gradients are for atoms at rest. Vzz is the tensor's principal value of largest size. A coupling is the size of eQVzz/h, for the isotope's tabulated quadrupole moment Q (Stone, IAEA, INDC(NDS)-0833, 2021). A site's number counts its element's sites in the structure's order.", "Spin–orbit coupling is left out, which can move the gradients at and beside Au. In our tests it moved some heavy elements' by next to nothing, and Bi's in Bi₂Se₃ by over half."], "caution": "Some of these results are doubtful; see the notes after them.", "values": {"sites": {"Ba": {"Vzz_1e21_V_per_m2": -4.35, "asymmetry": 0.58, "isotope": "137Ba", "quadrupole_coupling_size_MHz": 24.8, "highest_NQR_line_MHz": 13.1}, "Au1": {"Vzz_1e21_V_per_m2": 17.3, "asymmetry": 0.82, "Vzz_axis": "at 57° to its shortest bond (to Au)", "isotope": "197Au", "quadrupole_coupling_size_MHz": 229, "highest_NQR_line_MHz": 127}, "Au2": {"Vzz_1e21_V_per_m2": -9.65, "asymmetry": 0.75, "Vzz_axis": "at 18° to its shortest bond (to Au)", "isotope": "197Au", "quadrupole_coupling_size_MHz": 128, "highest_NQR_line_MHz": 69.6}}}, "structure": {"cell": {"a": 7.379, "b": 6.669, "c": 6.054, "beta": 124.55}, "sites": [["Ba", "2a", 0, 0, 0], ["Au", "4h", 0, 0.2891, 0.5], ["Au", "4i", 0.3253, 0, 0.7414]], "relaxed_in": "r²SCAN", "starting_structure": "a calculated one from the Alexandria database"}, "ground_state": {"method": "r²SCAN", "program": "dft", "energy_above_hull_meV_per_atom": 43, "magnetic_order": "none"}, "notes_on_the_results": {"notes": ["By Löwdin's projections in the DFT code, Au1's d orbitals hold 9.77 electrons, and dxy + dx²−y² − (dxz + dyz)/2 − dz² is −0.01, with z along the axis of Vzz; Au2's d orbitals hold 9.76 electrons, and dxy + dx²−y² − (dxz + dyz)/2 − dz² is +0.01, with z along the axis of Vzz. These counts move charge from anions to cations, so they compare only between sites with like neighbours, and to about 0.03 electron. A positive imbalance makes Vzz more positive, but uneven p orbitals, which aren't counted, often outweigh it.", "The gradient at Au1 and Au2 is less sure than the known error says. Those of linear gold(I) were 11 to 38% too small, and those of square-planar gold(III) up to 1.9 mm/s off, most of all where the measured one is near zero.", "At Ba, a coarser mesh of k-points may change the gradient by up to a quarter, or by 0.04 × 10²¹ V/m² where it is small.", "Where the asymmetry is near 1, Vzz's sign and axis say little."]}, "run_times": {"this_property": ["r²SCAN single point with electric field gradients (5 atoms, 3,168 k-points): 3.6 min on 4 vCPUs (Intel Xeon).", "r²SCAN single point with electric field gradients on a coarser k-mesh as a check (5 atoms, 1,690 k-points): 95 s on 4 vCPUs (Intel Xeon).", "r²SCAN single point (5 atoms, 704 k-points): 65 s on 4 vCPUs (Intel Xeon).", "Together these used 25 vCPU-minutes."]}}